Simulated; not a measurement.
{"formula": "Ba2CuMoO6", "space_group": "I4/mmm", "property": "orbital make-up of the electronic states", "method": {"name": "r²SCAN+U (U = 3 eV on Cu and 2.7 eV on Mo), with Löwdin's projections of the states", "program": "our DFT code", "known_error": "In our tests on eleven compounds of Cr to Ni, VASP's U, which acts on other orbitals than our DFT code's, gave the d states 1 to 9 points more of the valence edge, in one made the lowest empty state another band's, and moved the d states' centre up by up to 0.4 eV and the anion's p down by up to 0.6 in the five where those were compared, while another choice of orbitals often changes a share by 10 to 60% of itself."}, "notes": ["Our DFT code projects the states on free atoms' orbitals, made orthogonal by Löwdin's method, and our own script averages over energy, so counts and shares are approximate.", "A shell's centre is the mean energy of the middle 80% of its filled states, over all its element's atoms, and its marks are the means around their 10% and 90% points. Its count includes its share of the bonds, so a formally empty shell has one too.", "What a shell has below the lowest energy that is counted, as in the 2s bands of N, O and F, is left out, so its count can be short.", "Energies are from the valence-band top, and states are counted down to −12 eV, or −17 for Ba 5p. A shell may have gaps between its marks, so its centre is a mean and needn't be a level. Weight in a distant band can pull a mark far out, and the centre too.", "The U lowers the filled states of the shell that it acts on and raises the empty ones, so these figures depend on its size.", "The shares of the highest filled and the lowest empty state are means over any states that are degenerate with them. Those within 0.3 eV can differ, since a flatter band nearby can outweigh that state.", "The rest of the states lies in shells that aren't named, such as most elements' outer s, or in no orbital, as between the atoms. Most metals' empty p shells aren't projected on, so their neighbours' counts and shares take in part of that weight.", "The empty d shell of Ba is projected on for the shares, and not for the counts.", "The d shell of Ba is wide enough to take in part of the neighbours' states, so its weight in the filled states can be too high.", "These states are calculated without spin–orbit coupling, which would split Ba 5p.", "The remaining notes are on the crystal's structure and ground state.", "In our tests on ten oxides and oxychlorides of divalent Cu, the gap in r²SCAN with a U missed measured ones by 0.4 eV on average, and was from 1.0 too narrow to 0.4 too wide.", "r²SCAN+U can choose the wrong magnetic order, or give one to a crystal that really has none.", "With a U, an order of the d orbitals can distort a crystal far more than it really does."], "caution": "The crystal's structure or ground state is in some doubt; see the notes after the results.", "structure": {"cell": {"a": 5.556, "c": 8.676}, "sites": [["Ba", "4d", 0, 0.5, 0.25], ["Cu", "2a", 0, 0, 0], ["Mo", "2b", 0, 0, 0.5], ["O", "4e", 0, 0, 0.2804], ["O", "8h", 0.2543, 0.2543, 0]], "relaxed_in": "r²SCAN+U (U = 3 eV on Cu and 2.7 eV on Mo)", "starting_structure": "a calculated one from the Alexandria database"}, "values": {"filled_shells": {"Ba 5p": {"electrons_per_atom": 5.9, "centre_eV": -10.46, "lower_mark_eV": -10.8, "upper_mark_eV": -9.0}, "Cu 3d": {"electrons_per_atom": 9.2, "centre_eV": -3.41, "lower_mark_eV": -5.2, "upper_mark_eV": -1.1}, "Mo 4d": {"electrons_per_atom": 3.4, "centre_eV": -4.11, "lower_mark_eV": -5.7, "upper_mark_eV": -2.9}, "O 2p": {"electrons_per_atom": 5.1, "centre_eV": -2.14, "lower_mark_eV": -4.8, "upper_mark_eV": -0.5}}, "shares_within_0.3_eV_of_the_valence_band_top_percent": {"O 2p": 83, "Cu 3d": 13, "Ba 5d": 1, "the rest": 3}, "shares_within_0.3_eV_of_the_conduction_band_bottom_percent": {"Cu 3d": 66, "O 2p": 23, "Mo 4d": 4, "the rest": 6}, "shares_of_the_highest_filled_state_percent": {"O 2p": 99, "the rest": 1}, "shares_of_the_lowest_empty_state_percent": {"Cu 3d": 67, "O 2p": 19, "Mo 4d": 6, "the rest": 7}}, "ground_state": {"method": "r²SCAN+U", "program": "our DFT code", "energy_above_hull_meV_per_atom": 12, "magnetic_order": "antiferromagnetic"}, "notes_on_the_results": {"notes": ["The highest energy at which Ba 5p holds most of the states is −10.09 eV, and the next band begins 3.75 eV above that.", "The remaining notes are on the crystal's structure and ground state.", "The crystal's relaxation began in space group Fm-3m with 10 atoms in the primitive cell, and didn't keep that symmetry.", "The electrons with a U may settle in several states, and this is the lowest that a search found in this cell."]}, "run_times": {"this_property": ["Our DFT code, r²SCAN+U single point with density of states, 2 runs (20 atoms, 6×6×6 k-mesh, 12×12×12 k-mesh for the density of states, spin-polarised): 2.4 to 4.8 min each on 16 vCPUs.", "Of these, the runs added for the analysis of the shells (methods run: r²SCAN+U) used 76 vCPU-minutes.", "Of these, the runs added for the analysis of the band edges (methods run: r²SCAN+U) used 38 vCPU-minutes.", "A calculation may also rest on runs that weren't added for it."]}}